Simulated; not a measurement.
{"formula": "Cu2GeS3", "space_group": "Cc", "property": "point defect", "of": {"defect": "interstitial H"}, "method": {"name": "r²SCAN supercell at one k-point, searched from several starting structures in PBEsol, corrected for its size, and set against HSE06's band edges", "program": "VASP 6.6.1, with our DFT code for the band edges and the permittivity, and pydefect 0.10.1 for the correction", "known_error": "Hydrogen's levels were 0.07 eV from measured ones on average in eight semiconductors; formation energies were 0.5 eV off for Schottky and Frenkel pairs, nearly all in halides, and a like calculation of neutral oxygen vacancies was 0.8 eV off."}, "notes": ["H₂ is taken as no richer than at 1000 K and 1 bar, and all else is at 0 K. Steam and hydrogen's other gaseous compounds are counted only as solids at 0 K, so in a crystal that hydrogen reduces easily the true formation energy is higher.", "Only its likeliest places were calculated, so a lower one may have been missed. Only the nearest neighbours are listed, so longer bonds may be left out.", "The remaining notes are on the crystal's structure and ground state.", "r²SCAN puts Cu's and Ag's filled d levels too high, so such a compound's gap is typically 0.6 to 1.1 eV too narrow, and can close."], "caution": "Some of these results are doubtful; see the notes after them.", "structure": {"cell": {"a": 6.423, "b": 11.211, "c": 6.443, "beta": 109.05}, "sites": [["Cu", "4a", 0, 0.0848, 0], ["Cu", "4a", 0.0043, 0.2521, 0.4993], ["Ge", "4a", 0.02, 0.4126, 0.0186], ["S", "4a", 0.3796, 0.0824, 0.1328], ["S", "4a", 0.3807, 0.2471, 0.6259], ["S", "4a", 0.384, 0.4155, 0.1243]], "relaxed_in": "r²SCAN", "starting_structure": "a calculated one from the Materials Project"}, "values": {"host_band_gap_eV": 1.19, "stable_charges": [1, -1], "transition_levels": [{"charges": "+1/-1", "above_valence_band_eV": 0.79, "below_conduction_band_eV": 0.41}], "formation_energy_with_fermi_level_at_valence_band_top_eV": {"+1": 1.04, "0": 2.14, "-1": 2.61}, "formation_energy_with_fermi_level_in_mid_gap_eV": 1.63, "growth_for_these_energies": {"favours_the_defect": "most", "chemical_potentials_from_elements_at_0_K_eV": {"H": -0.71}, "in_equilibrium_with": ["H₂ gas at 1000 K and 1 bar"]}}, "ground_state": {"method": "r²SCAN", "program": "our DFT code", "energy_above_hull_meV_per_atom": 9, "magnetic_order": "none"}, "notes_on_the_results": {"notes": ["Charges from +1 to −1 were calculated, in a supercell of 48 atoms whose images lie 9.8 Å apart. There, at one mean-value k-point, away from Γ, VASP relaxed twelve defect structures with PBEsol, and then, with r²SCAN, the best at each charge that the defect held. A relaxation stops, often at its first step in the second functional, once it is predicted to gain under 4 meV more in the first or 8 meV in the second, and that gain is counted. One that runs out of steps may have up to 50 meV left. The size correction (after Kumagai and Oba) uses a static permittivity of 10.9 to 13.5 by axis, from our DFT code's perturbation theory with r²SCAN. That functional gives this crystal a direct gap of only 0.43 eV, so the permittivity is a rough one, from a coarse k-mesh that avoids the points of high symmetry.", "Aligned by the mean electrostatic potential, HSE06's valence-band top lies 0.62 eV below r²SCAN's, and its conduction-band bottom 0.12 eV above r²SCAN's, whose gap is 0.45 eV with the supercell's settings. Unless it is said below, a deep level stays put while those edges move, so its depth changes by that edge's shift.", "The level (+1/−1) takes more than one electron at once (negative U), and there the charge 0 lies 0.32 eV higher.", "At a charge of +1, it has 1 S at 1.36 Å, and one Cu atom has moved 0.7 Å away from it. At a charge of −1, it has 1 Ge at 1.58 Å.", "The following capture's numbers are only for information, and aren't settled, since its level may in truth be shallow. At a charge of 0 the defect can capture an electron from the conduction-band bottom, which frees 0.72 eV. The atoms then rearrange, by 11.0 amu^½ Å in mass-weighted distance, and give 1.04 eV to phonons, which is more than that, so it gives off no light. An atom moves by 1.5 Å or more, so that distance is too long if a like site lies nearer. By the forces that set off that motion, the phonons' mean energy is 16 meV, and so the Huang–Rhys factor is 66. The two states' parabolas cross 0.02 eV up, which is the classical barrier to capture without light. Any error in HSE06's gap passes into these energies. This capture is at the level (0/−1), 0.47 eV above the valence-band top and 0.72 eV below the conduction-band bottom. That isn't among the levels above, since the state at a charge of 0 misses being stable by 0.32 eV where it comes nearest. In that state, with one unpaired electron and 68% of the atoms' spin on one Ge and three S, it has 1 S at 1.38 Å, and one Cu atom has moved 0.7 Å away from it.", "These further numbers aren't settled. At a charge of 0 the search for a trapped electron found one that is bound by 0.14 eV, but only 20% of it lies on its leading atom. The distortion that traps the electron costs 0.40 eV, so that its light would peak at 0.66 eV."]}, "run_times": {"this_property": ["Our DFT code, r²SCAN single point (12 atoms, 36 k-points): 11 s on 4 vCPUs (AMD EPYC).", "Our DFT code, HSE06 single point with band energies (12 atoms, 80 k-points, bands at 3 k-points): 2.4 min on 16 vCPUs (AMD EPYC).", "Our DFT code, r²SCAN single point with band energies (12 atoms, 100 k-points, bands at 4 k-points): 19 s on 4 vCPUs (AMD EPYC).", "Our DFT code, r²SCAN DFPT permittivity and Born charges with their ground state (12 atoms, 36 k-points): 2.9 min on 16 vCPUs (AMD EPYC).", "Our DFT code, r²SCAN DFPT Γ-point phonons with their ground state (12 atoms, 36 k-points): 16 min on 16 vCPUs (AMD EPYC).", "pydefect, finite-size charge corrections, 18 runs: 2 to 4 s each on 4 vCPUs (AMD EPYC), summing to 55 s.", "Its runs, timed or not, include those on the perfect crystal, and any on an element, but not those behind its hull of competing phases."]}}